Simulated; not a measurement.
{"formula": "Ba3SrP2N6", "space_group": "P-3m1", "property": "lattice thermal conductivity", "of": {"temperature_K": 300}, "method": {"name": "harmonic phonons by finite displacements in r²SCAN", "program": "Our DFT code for the forces and phonopy 4.13 for the interpolation, with our own scripts for the force constants and sums", "known_error": "In our tests of r²SCAN, 11 of 136 crystals with a measured structure had an imaginary mode, and in 7 crystals whose lowest mode was at 20i to 73i cm⁻¹, VASP's lay within 9 cm⁻¹ of it."}, "caution": "Some of these results are doubtful; see the notes after them.", "structure": {"cell": {"a": 6.107, "c": 7.198}, "sites": [["Ba", "1a", 0, 0, 0], ["Ba", "2d", "1/3", "2/3", 0.2928], ["Sr", "1b", 0, 0, 0.5], ["P", "2d", "1/3", "2/3", 0.7387], ["N", "6i", 0.1842, 0.8158, 0.7308]], "relaxed_in": "r²SCAN", "starting_structure": "a calculated one from the Alexandria database"}, "values": {"conductivity_W_per_m_K": null}, "ground_state": {"method": "r²SCAN", "program": "our DFT code", "energy_above_hull_meV_per_atom": 65, "magnetic_order": "none"}, "notes_on_the_results": {"notes": ["No conductivity was calculated, since the Boltzmann equation needs every phonon to be real.", "There are imaginary modes at 3 of the 4 wavevectors that were calculated. The lowest calculated mode is 71i cm⁻¹ at Γ. It has 100% of its kinetic energy on N, and moves the atoms mostly perpendicular to c. N moves furthest. So the crystal would distort at 0 K, unless zero-point motion prevents it. Heat can make such a structure stable, which harmonic phonons can't show.", "The remaining notes are on the crystal's structure and ground state.", "At its size, the gap in r²SCAN is typically 20 to 40% too narrow, by our tests, and can be under half the real one."]}, "run_times": {"this_property": ["Our DFT code, r²SCAN single point (12 atoms, 288 k-points): 10 s on 4 vCPUs (AMD EPYC).", "Our DFT code, r²SCAN single point, 41 runs: from 11 s (12 atoms, 288 k-points) to 63 s (24 atoms, 144 k-points) on 16 vCPUs, summing to 24 min.", "Our DFT code, r²SCAN DFPT permittivity and Born charges with their ground state (12 atoms, 5×5×5 k-mesh, further k-points of its own for the field's response): 29 s on 16 vCPUs (Intel Xeon).", "phonopy, phonon spectrum and thermal properties from given force constants (12 atoms): 8 s on 4 vCPUs (Intel Xeon).", "phonopy, phonon density of states from given force constants (12 atoms): 4 s on 4 vCPUs (Intel Xeon).", "Together these used 6.4 vCPU-hours."]}}